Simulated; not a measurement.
{"formula": "Na2MoO4", "space_group": "Fd-3m", "property": "relaxed structure and ground state", "method": {"name": "vdW-DF-cx", "program": "VASP 6.6.1", "in_general": "The crystal is relaxed with density functional theory in VASP, a plane-wave PAW code, using vdW-DF-cx, a nonlocal van der Waals functional, with spin. DFT starts from a learned potential's guess (PET-MAD or PET-OMat) where that lies near the starting structure, and from the starting structure too where the guess goes far. A few collinear magnetic orders are tried wherever a moment survives, and the relaxation keeps the starting symmetry unless such an order lowers it. All this is at 0 K, for perfectly ordered crystals, without zero-point energy, spin–orbit coupling or a Hubbard U. VASP gives the energies, forces and stresses, and our own optimiser moves the atoms and the cell, with the stress corrected for the finite cutoff."}, "values": {"volume_Å3_per_atom": 13.66, "density_g_per_cm3": 3.58, "formation_energy_eV_per_atom": -2.128, "band_gap_eV": 4.41, "least_direct_gap_eV": 4.43, "magnetic_order": "none"}, "structure": {"origin_choice": 2, "cell": {"a": 9.146}, "sites": [["Na", "16c", 0, 0, 0], ["Mo", "8b", 0.375, 0.375, 0.375], ["O", "32e", 0.2626, 0.2626, 0.2626]], "relaxed_in": "vdW-DF-cx", "starting_structure": "a measured one from the Crystallography Open Database", "before_relaxation": {"space_group": "Fd-3m", "origin_choice": 2, "cell": {"a": 9.109}, "sites": [["Na", "16c", 0, 0, 0], ["Mo", "8b", 0.375, 0.375, 0.375], ["O", "32e", 0.2627, 0.2627, 0.2627]]}}, "measured": ["Measured at 298 K: a = 9.109 Å (Fortes, Acta Crystallographica E, 2015; COD 2240655). The relaxed volume is 1.2% larger. In the measured cell, the relaxed fractional coordinates put every atom within 0.01 Å of its measured place."], "notes_on_the_results": {"notes": ["Relaxed Na₂MoO₄: space group Fd-3m, 14 atoms in the primitive cell, 13.66 Å³ per atom, 3.58 g/cm³", "Neighbours: Na has 6 O at 2.41 Å [NaO₆ octahedron, angles 85 to 95°]. Mo has 4 O at 1.78 Å [MoO₄ tetrahedron]. O has 1 Mo at 1.78 Å and 3 Na at 2.41 Å. The shortest Na–Na distance is 3.23 Å, Na–Mo 3.79 Å and Mo–Mo 3.96 Å.", "Formation energy: −2.128 eV per atom, from bcc Na (space group Im-3m), bcc Mo (space group Im-3m) and O₂ molecules.", "Magnetism: no moments survive from a start with parallel spins.", "Band gap (vdW-DF-cx): 4.41 eV, indirect, from Γ to a point near k = (0.47, 0, 0). The least direct gap is 4.43 eV, at Γ. Here k is in the reciprocal axes of the conventional cell."]}, "run_times": {"this_calculation": ["VASP, vdW-DF-cx single point, 2 runs (14 atoms): 38 s (3×3×3 k-mesh, spin-polarised, light settings) and 51 s (5×5×5 k-mesh) on 16 vCPUs.", "The learned potential PET-OMat, finite-difference Hessian to precondition DFT's relaxation (14 atoms): 8 s on 4 vCPUs (AMD EPYC).", "VASP, vdW-DF-cx relaxation (14 atoms, 3×3×3 k-mesh, 3 steps): 71 s on 16 vCPUs (Intel Xeon).", "VASP, vdW-DF-cx single point with band energies (14 atoms, 4×4×4 k-mesh, bands at 41 k-points): 80 s on 16 vCPUs (Intel Xeon).", "Together these used 65 vCPU-minutes."]}}